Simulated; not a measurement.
{"series": "the passivants of one O vacancy (at O66, a vacancy of O) in a stack of amorphous HfO₂ on amorphous Al₂O₃, by the passivant", "what_changes": "the passivant", "about": "These values are gathered from the members' own records, and the series may have further members that aren't given here. A pair of members is compared in the methods that have both. The methods disagree on it if two put it in opposite orders, each by more than any stated margin, and it's otherwise too close to tell if one is within that margin. Signs are counted likewise. A percentage is null where the mean size is within the margin. Agreement between methods doesn't show that they're right.", "quantities": [{"quantity": "the binding energy against the free atoms or radicals, in eV, with the Fermi level at mid-gap in amorphous HfO₂", "methods_and_checks": ["Plane-wave PAW DFT, with waves that fade out about a cutoff of 510 eV and end at 561, the one k-point (¼, ¼, ¼) and 0.01 eV of Gaussian smearing. The meta-GGA r²SCAN and the screened hybrid HSE06 each relaxed all the atoms, at a fixed lattice. The learned potential PET-MAD proposed the forms. Each defect is in its lowest held charge, and a group such as OH is whole unless a note says otherwise. A layer's band edges are calculated apart, in the same functional on a k-mesh, and lined up by the potential at its inner atoms. They are the bulk material's, and lack a thin layer's confinement, though a monolayer's are those of the lone sheet. A crystal's have r²SCAN's shift from spin–orbit coupling, which nothing else has, and a glass's lie in the tails of its bands. Against 10 measured activation energies of H₂'s reaction with dangling bonds and of the H's loss, with zero-point terms, HSE06 was 0.35 eV off on average (16% of their size). That missed our marks, but beat predicting no change between like cases. The others' mean misses were: HISS 0.36 eV (17%), r²SCAN 0.39 eV (18%). At the Si and Ge of a channel, its barriers counted from H₂ in the gas were on average 0.33 eV too low (21%), and its energies to free an H atom 0.48 eV too high (18%). Some of the measured barriers count from H₂ dissolved in the oxide, which could move that first error by 0.1 eV (6%) either way. Those are all in Si, SiGe, SiC or SiO₂, and no other material's, passivant's or step's energy was checked. r²SCAN's anharmonic X–H stretches were on average 2.6% from 12 measured ones, some of them on free surfaces. That failed our check, as it did no better between like cases than predicting no change. Against 10 measured levels of dangling bonds at Si and SiC under SiO₂, HSE06 was 0.58 eV off on average (28% of the gap). That failed our check, as it did no better between like cases than predicting no change. On Si its +1/0 levels were on average 0.31 eV too low (28%), and its 0/−1 levels 0.13 eV too high (12%). On SiC those of a C adatom over a second-layer C, which may not be the measured centre, were 2.01 eV too high (62%). Against 46 measured levels of main-group defects in bulk crystals, placed in the middle of such stacks' channels, HSE06 gave a value for 43, and was 0.13 eV off on average (7% of the gap). That missed our marks, but beat predicting no change between like cases. Against 24 measured levels of transition metals placed likewise, HSE06 was 0.18 eV off on average (13% of the gap). That passed our check. Against 9 measured levels in insulators, which are less surely assigned, HSE06 gave a value for 7, and was 0.54 eV off on average (8% of the insulator's calculated gap), mostly too low. That missed our marks, but beat predicting no change between like cases. Against 36 measured valence offsets at insulators, HSE06 was 0.73 eV off on average (36% of their size), mostly too low. That missed our marks, but beat predicting no change between like cases. HSE06's isotropic hyperfine couplings were a median of 22% from 9 measured ones. That missed our marks, but beat predicting no change between like cases. For amorphous HfO₂ on amorphous Al₂O₃, the HSE06 barrier for electrons from amorphous HfO₂ into amorphous Al₂O₃, as a mean over its interfaces, is 0.35 eV (126%) under the difference of their measured barriers on Si, and has the opposite sign, so which side's band edge is the higher is probably wrong here."], "members": [{"member": "F", "note": "At mid-gap HSE06 has the charge +2 when bare, and +1 with the passivant. Bare: In HSE06's charge +2 every held start rebonded, so that the defect left the site at which it was made, or spread into the glass. A level to a charge that stayed includes that rearrangement, which needn't be undone when the carrier returns. Bare: In r²SCAN charge +1 lies 0.29 eV lower, by its relaxation alone, once the defect has moved to a site nearby, which isn't counted here.", "HSE06": 4.96, "HISS": 4.97, "r²SCAN": 5.53}, {"member": "H", "note": "At mid-gap HSE06 has the charge +2 when bare, and +3 with the passivant. In HSE06's charge +3 the passivant has left the vacancy's neighbours, and bonds only to O82. The vacancy has itself moved or spread, so that charge's energies and levels include a rearrangement, which the bare defect's may lack. In HSE06's charge +2 the passivant has left the vacancy's neighbours, and bonds only to O201. The vacancy has itself moved or spread, so that charge's energies and levels include a rearrangement, which the bare defect's may lack. Bare: In HSE06's charge +2 every held start rebonded, so that the defect left the site at which it was made, or spread into the glass. A level to a charge that stayed includes that rearrangement, which needn't be undone when the carrier returns. Bare: In r²SCAN charge +1 lies 0.29 eV lower, by its relaxation alone, once the defect has moved to a site nearby, which isn't counted here. With the passivant: In HSE06 these atoms have left their sites in the clean stack, by up to 1.6 Å: in charge +3 and +2, O44, Al158 and O245; in charge +1, Al158 and O245. The energies and levels of such a charge include that rearrangement. With the passivant: In HSE06's charge +3, +2 and +1 the stack has rebonded well beyond the defect, and an atom over 5 Å away has moved by over 1 Å. Its energy and levels include that rearrangement."}]}, {"quantity": "the energy that passivation takes up, in eV, with atoms exchanged with their elements and the Fermi level at mid-gap in amorphous HfO₂", "methods_and_checks": ["Plane-wave PAW DFT, with waves that fade out about a cutoff of 510 eV and end at 561, the one k-point (¼, ¼, ¼) and 0.01 eV of Gaussian smearing. The meta-GGA r²SCAN and the screened hybrid HSE06 each relaxed all the atoms, at a fixed lattice. The learned potential PET-MAD proposed the forms. Each defect is in its lowest held charge, and a group such as OH is whole unless a note says otherwise. A layer's band edges are calculated apart, in the same functional on a k-mesh, and lined up by the potential at its inner atoms. They are the bulk material's, and lack a thin layer's confinement, though a monolayer's are those of the lone sheet. A crystal's have r²SCAN's shift from spin–orbit coupling, which nothing else has, and a glass's lie in the tails of its bands. Against 10 measured activation energies of H₂'s reaction with dangling bonds and of the H's loss, with zero-point terms, HSE06 was 0.35 eV off on average (16% of their size). That missed our marks, but beat predicting no change between like cases. The others' mean misses were: HISS 0.36 eV (17%), r²SCAN 0.39 eV (18%). At the Si and Ge of a channel, its barriers counted from H₂ in the gas were on average 0.33 eV too low (21%), and its energies to free an H atom 0.48 eV too high (18%). Some of the measured barriers count from H₂ dissolved in the oxide, which could move that first error by 0.1 eV (6%) either way. Those are all in Si, SiGe, SiC or SiO₂, and no other material's, passivant's or step's energy was checked. r²SCAN's anharmonic X–H stretches were on average 2.6% from 12 measured ones, some of them on free surfaces. That failed our check, as it did no better between like cases than predicting no change. Against 10 measured levels of dangling bonds at Si and SiC under SiO₂, HSE06 was 0.58 eV off on average (28% of the gap). That failed our check, as it did no better between like cases than predicting no change. On Si its +1/0 levels were on average 0.31 eV too low (28%), and its 0/−1 levels 0.13 eV too high (12%). On SiC those of a C adatom over a second-layer C, which may not be the measured centre, were 2.01 eV too high (62%). Against 46 measured levels of main-group defects in bulk crystals, placed in the middle of such stacks' channels, HSE06 gave a value for 43, and was 0.13 eV off on average (7% of the gap). That missed our marks, but beat predicting no change between like cases. Against 24 measured levels of transition metals placed likewise, HSE06 was 0.18 eV off on average (13% of the gap). That passed our check. Against 9 measured levels in insulators, which are less surely assigned, HSE06 gave a value for 7, and was 0.54 eV off on average (8% of the insulator's calculated gap), mostly too low. That missed our marks, but beat predicting no change between like cases. Against 36 measured valence offsets at insulators, HSE06 was 0.73 eV off on average (36% of their size), mostly too low. That missed our marks, but beat predicting no change between like cases. HSE06's isotropic hyperfine couplings were a median of 22% from 9 measured ones. That missed our marks, but beat predicting no change between like cases. For amorphous HfO₂ on amorphous Al₂O₃, the HSE06 barrier for electrons from amorphous HfO₂ into amorphous Al₂O₃, as a mean over its interfaces, is 0.35 eV (126%) under the difference of their measured barriers on Si, and has the opposite sign, so which side's band edge is the higher is probably wrong here."], "members": [{"member": "F", "note": "At mid-gap HSE06 has the charge +2 when bare, and +1 with the passivant. Bare: In HSE06's charge +2 every held start rebonded, so that the defect left the site at which it was made, or spread into the glass. A level to a charge that stayed includes that rearrangement, which needn't be undone when the carrier returns. Bare: In r²SCAN charge +1 lies 0.29 eV lower, by its relaxation alone, once the defect has moved to a site nearby, which isn't counted here.", "HSE06": -4.18, "HISS": -4.33, "r²SCAN": -4.67}, {"member": "H", "note": "At mid-gap HSE06 has the charge +2 when bare, and +3 with the passivant. In HSE06's charge +3 the passivant has left the vacancy's neighbours, and bonds only to O82. The vacancy has itself moved or spread, so that charge's energies and levels include a rearrangement, which the bare defect's may lack. In HSE06's charge +2 the passivant has left the vacancy's neighbours, and bonds only to O201. The vacancy has itself moved or spread, so that charge's energies and levels include a rearrangement, which the bare defect's may lack. Bare: In HSE06's charge +2 every held start rebonded, so that the defect left the site at which it was made, or spread into the glass. A level to a charge that stayed includes that rearrangement, which needn't be undone when the carrier returns. Bare: In r²SCAN charge +1 lies 0.29 eV lower, by its relaxation alone, once the defect has moved to a site nearby, which isn't counted here. With the passivant: In HSE06 these atoms have left their sites in the clean stack, by up to 1.6 Å: in charge +3 and +2, O44, Al158 and O245; in charge +1, Al158 and O245. The energies and levels of such a charge include that rearrangement. With the passivant: In HSE06's charge +3, +2 and +1 the stack has rebonded well beyond the defect, and an atom over 5 Å away has moved by over 1 Å. Its energy and levels include that rearrangement.", "r²SCAN": -0.02}]}]}